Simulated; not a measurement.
{"formula": "CaAg2ZrF8", "space_group": "I-4", "property": "effective masses", "method": {"name": "r²SCAN without spin–orbit coupling or phonons, as the bare bands' conductivity masses, averaged over each edge's carriers at 300 K", "program": "The DFT code and BoltzTraP2 26.3.1", "known_error": "We have no test on bands as narrow as its holes', whose masses depend strongly on the functional, and whose real carriers often hop as small polarons, while in our tests the electrons' masses of 12 semiconductors were 8% off HSE06's."}, "notes": ["A carrier's mass is the harmonic mean over directions.", "The distance to the next band is the least at one k-point, among the states within 0.1 eV of the edge.", "The remaining notes are on the crystal's structure and ground state.", "r²SCAN puts Cu's and Ag's filled d levels too high, so such a compound's gap is typically 1 to 2 eV too narrow, and can close."], "values": {"electron_mass_mₑ": 0.66, "electron_masses_by_direction_mₑ": {"in the ab plane": 0.61, "along c": 0.78}, "electron_density_of_states_mass_mₑ": 0.65, "effective_density_of_conduction_states_at_300_K_per_cm3": 1.3e+19, "conduction_bottom_at": "Γ", "distance_to_the_next_conduction_band_eV": 1.23, "hole_mass_mₑ": 8.4, "hole_masses_by_direction_mₑ": {"in the ab plane": 6.5, "along c": 20}, "hole_density_of_states_mass_mₑ": 8.7, "effective_density_of_valence_states_at_300_K_per_cm3": 6.5e+20, "valence_top_at": "Γ", "distance_to_the_next_valence_band_eV": 0.22}, "structure": {"cell": {"a": 5.786, "c": 10.051}, "sites": [["Ag", "2a", 0, 0, 0], ["Ag", "2c", 0, 0.5, 0.25], ["Ca", "2b", 0, 0, 0.5], ["Zr", "2d", 0, 0.5, 0.75], ["F", "8g", 0.1566, 0.3341, 0.9172], ["F", "8g", 0.1869, 0.2121, 0.679]], "relaxed_in": "r²SCAN", "starting_structure": "a calculated one, made by putting other elements into a structure from the Materials Project or the Crystallography Open Database and relaxing it with the learned potential PET-OMat"}, "ground_state": {"method": "r²SCAN", "program": "dft", "energy_above_hull_meV_per_atom": 36, "magnetic_order": "none"}, "run_times": {"this_property": ["r²SCAN single point with band energies, 2 runs (12 atoms, 4×4×4 k-mesh): 17 s (bands at 48 k-points) and 22 s (bands at 78 k-points) on 4 vCPUs (AMD EPYC).", "r²SCAN single point with band energies, 3 runs (12 atoms, 4×4×4 k-mesh): from 14 s to 22 s (both of those: bands at 320 k-points) on 16 vCPUs (AMD EPYC), summing to 53 s.", "BoltzTraP2, band interpolation and Boltzmann transport (12 atoms, 3 bands, 311 irreducible k-points): 4 s on 4 vCPUs (AMD EPYC).", "Together these used 17 vCPU-minutes."]}}